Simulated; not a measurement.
{"formula": "TmMo2SbO9", "space_group": "C2/c", "property": "orbital make-up of the electronic states", "method": {"name": "r²SCAN, with Löwdin's projections of the states", "program": "our DFT code", "known_error": "In our tests on 61 crystals, our DFT code and VASP agreed within 0.05 eV on a centre and 1 point on a share nine times in ten, but another choice of orbitals often changes a share by 10 to 60% of itself, and typically moves a centre by 0.1 eV, or by 0.3 for an early metal's d and 0.7 for a metal's p."}, "notes": ["Our DFT code projects the states on free atoms' orbitals, made orthogonal by Löwdin's method, and our own script averages over energy, so counts and shares are approximate.", "A shell's centre is the mean energy of the middle 80% of its filled states, over all its element's atoms, and its marks are the means around their 10% and 90% points. Its count includes its share of the bonds, so a formally empty shell has one too.", "What a shell has below the lowest energy that is counted, as in the 2s bands of N, O and F, is left out, so its count can be short.", "Energies are from the valence-band top, and states are counted down to −12 eV, or −17 for Sb 5s. A shell may have gaps between its marks, so its centre is a mean and needn't be a level. Weight in a distant band can pull a mark far out, and the centre too.", "The shares of the highest filled and the lowest empty state are means over any states that are degenerate with them. Those within 0.3 eV can differ, since a flatter band nearby can outweigh that state.", "The rest of the states lies in shells that aren't named, such as most elements' outer s, or in no orbital, as between the atoms. Most metals' empty p shells aren't projected on, so their neighbours' counts and shares take in part of that weight.", "The d shell of Tm is wide enough to take in part of the neighbours' states, so its weight in the filled states can be too high.", "These states are calculated without spin–orbit coupling, which would split Sb 5p.", "The remaining notes are on the crystal's structure and ground state.", "Tm is calculated as trivalent, with its 4f electrons held in the core, so their moment and levels are left out. Its PAW file is pslibrary's, regenerated with an added f projector that was set by agreement with VASP.", "Tm's empty 4f level may really lie below the conduction band, and narrow the gap.", "The gap in r²SCAN is usually too narrow, unless a real 4f level lies inside it.", "The ground state's values with spin–orbit coupling are our DFT code's without it, plus the changes that VASP finds in r²SCAN, since our DFT code can't add it with our PAW files that hold 4f electrons in the core."], "structure": {"cell": {"a": 12.823, "b": 13.967, "c": 10.618, "beta": 123.99}, "sites": [["Tm", "4e", 0, 0.1265, 0.25], ["Tm", "4e", 0, 0.6701, 0.25], ["Mo", "8f", 0.1527, 0.1071, 0.0262], ["Mo", "8f", 0.246, 0.1883, 0.6947], ["Sb", "8f", 0.1353, 0.4807, 0.5333], ["O", "8f", 0.0183, 0.4408, 0.6019], ["O", "8f", 0.0814, 0.0134, 0.898], ["O", "8f", 0.082, 0.2154, 0.931], ["O", "8f", 0.1151, 0.2632, 0.2693], ["O", "8f", 0.1311, 0.0889, 0.1749], ["O", "8f", 0.1399, 0.1662, 0.5008], ["O", "8f", 0.1779, 0.2704, 0.7539], ["O", "8f", 0.1864, 0.4084, 0.9215], ["O", "8f", 0.2163, 0.4245, 0.2034]], "relaxed_in": "r²SCAN", "starting_structure": "a calculated one from the Materials Project"}, "values": {"filled_shells": {"Tm 5d": {"electrons_per_atom": 1.1, "centre_eV": -3.51, "lower_mark_eV": -5.1, "upper_mark_eV": -1.7}, "Mo 4d": {"electrons_per_atom": 3.4, "centre_eV": -4.3, "lower_mark_eV": -5.2, "upper_mark_eV": -2.8}, "Sb 5s": {"electrons_per_atom": 1.5, "centre_eV": -5.58, "lower_mark_eV": -8.6, "upper_mark_eV": -0.2}, "Sb 5p": {"electrons_per_atom": 1.5, "centre_eV": -3.12, "lower_mark_eV": -5.4, "upper_mark_eV": -0.2}, "O 2p": {"electrons_per_atom": 4.8, "centre_eV": -2.64, "lower_mark_eV": -5.0, "upper_mark_eV": -0.9}}, "shares_within_0.3_eV_of_the_valence_band_top_percent": {"O 2p": 53, "Sb 5p": 22, "Sb 5s": 19, "Mo 4d": 2, "Tm 5d": 1, "the rest": 3}, "shares_within_0.3_eV_of_the_conduction_band_bottom_percent": {"Mo 4d": 54, "O 2p": 30, "Tm 5d": 6, "Sb 5p": 5, "the rest": 6}, "shares_of_the_highest_filled_state_percent": {"O 2p": 54, "Sb 5p": 23, "Sb 5s": 18, "Mo 4d": 2, "the rest": 3}, "shares_of_the_lowest_empty_state_percent": {"Mo 4d": 54, "O 2p": 24, "Sb 5p": 8, "Tm 5d": 8, "the rest": 6}}, "ground_state": {"method": "r²SCAN", "program": "our DFT code", "energy_above_hull_meV_per_atom": 0, "magnetic_order_without_4f_moments": "none"}, "run_times": {"this_property": ["Our DFT code, r²SCAN single point with density of states (52 atoms, 3×3×3 k-mesh, 7×7×7 k-mesh for the density of states): 3.2 min on 16 vCPUs (AMD EPYC)."]}}